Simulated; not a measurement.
{"formula": "MgHf3Zr2N6", "space_group": "C2/m", "property": "band gap", "method": {"name": "HSE06, without phonons or spin–orbit coupling", "program": "dft", "known_error": "In our tests HSE06 closed several narrow gaps, of up to 0.3 eV, and an optical one of 0.75 eV. A zero can also be false where the real crystal has a lower symmetry."}, "notes": ["The calculation keeps the crystal's symmetry, so it could miss a gap that needs orbitals or charges to order, or atoms to pair."], "values": {"band_gap_eV": 0.0}, "structure": {"cell": {"a": 13.975, "b": 3.199, "c": 6.403, "beta": 103.23}, "sites": [["Mg", "2a", 0, 0, 0], ["Hf", "2c", 0, 0, 0.5], ["Hf", "4i", 0.3361, 0, 0.167], ["Zr", "4i", 0.3317, 0, 0.6623], ["N", "4i", 0.1616, 0, 0.5916], ["N", "4i", 0.1664, 0, 0.0762], ["N", "4i", 0.499, 0, 0.2519]], "relaxed_in": "r²SCAN", "starting_structure": "a calculated one from the Alexandria database"}, "ground_state": {"method": "r²SCAN", "program": "dft", "energy_above_hull_meV_per_atom": 28, "band_gap_eV": 0.0, "band_gap_with_spin_orbit_eV": 0.0, "magnetic_order": "none"}, "run_times": {"this_property": ["HSE06 single point with band energies (12 atoms, 120 k-points, bands at 13 k-points): 33 s on 16 vCPUs (AMD EPYC)."]}}